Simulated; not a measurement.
{"film": "amorphous Ga–Zn oxide (Ga:Zn = 2:1)", "defect": "an oxygen vacancy", "method": "Plane-wave PAW DFT in VASP 6.6.1, with the potentials In_d, Ga_d_GW, Zn, O and H, at 450 eV, in a periodic amorphous cell of about 72 metal atoms, made self-consistent at the one k-point (¼, ¼, ¼). Each run begins with a rough one in PBEsol, which in a charged cell gives a BRMIX warning, as it starts from neutral atoms. Every run is a single point at a structure that r²SCAN relaxed in our DFT code, in a cell that a learned potential had quenched. A defect's structure is a minimum from a search about one site. It needn't be the lowest there, nor its charge the stable one. The cell has one defect for about 100 O, and a uniform background cancels any charge. Its O are matched to the perfect film's by the least movement, which also names any vacant site, and a distance from the defect is from the nearest of that site and its H. The O K edge is the absorption of X-rays by one O's 1s electron, in the dipole approximation, as the mean of three polarisations. The cell is made self-consistent, without spin, with a whole 1s electron or half of one taken from that O and from the cell, in the meta-GGA r²SCAN or LAK. With that density held, the empty levels are found at four special k-points. A line's energy is its level, plus the cost in total energy of the whole hole in the same functional, plus one constant for each method, which puts crystalline ZnO's highest peak at 537.6 eV, the median of seven published spectra, which span 1.1 eV. Lines are Gaussians, 1 eV wide at half height, and there are no vibrations or excitations of a second electron. Everything is for 528 to 548 eV. The edge is where the cross-section first reaches 0.25 Mb, the mean energy is weighted by it, and a peak is a maximum that stands out by 3% of the highest. An initial-state shift is the depth of r²SCAN's 1s level with no hole, less the mean in the perfect cell. For that, the levels of the half of the atoms that lie furthest from the defect are aligned with the perfect cell's. The O is the hydroxyl's, or at a vacancy the one within 4 Å whose level the vacancy changes most, up or down. It's compared with the O at the same site of the perfect film. A film's spectrum would be the mean over all its O. The initial-state shifts aren't corrected for the charged defect's periodic images or background. In, Ga and Zn count as bonded to O within 2.65, 2.35 and 2.5 Å, and to H within 2.45, 2.2 and 2.25, and H to O within 1.3.", "film's_making": "The film is modelled by 8 cubic, periodic and stoichiometric cells of 168 atoms, with no surface and no hydrogen of their own. A learned potential cooled each from a melt, at 10 K/ps from 1,900 to 700 K, at no pressure. r²SCAN relaxed the cells to zero pressure, though a cube keeps a shear stress of about 1 GPa, and aged them: it put a vacancy (neutral, and +2) or a proton at each O, or a hydride beside each metal atom, relaxed, undid that and relaxed again, and kept any form that was over 0.04 eV lower with no O–O or metal–metal bond. A wider search can still find lower ones. A sputtered or ALD film isn't made so, and its structure may differ.", "known_errors": "At three sites in r²SCAN with a whole hole, a 3×3×3 mesh in place of the four k-points changed the cross-section by 1% on average, and moved the edge and peaks by at most 0.1 eV, though a faint peak can come or go. No larger cell was tried, and no second code has repeated a spectrum.", "lab_check": "Six measured peaks of crystalline β-Ga₂O₃, In₂O₃ and Mg(OH)₂ were compared with our nearest ones. On the scale that we had fixed beforehand, from the highest peaks of ZnO and MgO, r²SCAN's with a whole hole were 1.0 eV off on average, or 30% of the peaks' spacing, which misses our bar of 15%. That matched different peaks of MgO, so after seeing the spectra we set the scale here on ZnO alone. On it the miss is 0.5 eV (15%) with a whole hole in either functional, which is no fresh test. Half a hole does as well on the oxides, but gives no separate first peak in the hydroxide. The heights weren't checked, and we found no measured spectrum of a film like these or of a defect.", "series": "O K edges: oxygen vacancies in amorphous Ga–Zn oxide (Ga:Zn = 2:1)", "cell": {"name": "cell 6, site 108", "atoms_with_no_defect": "Ga48 Zn24 O96", "side_Å": 12.84, "film's_density_g/cm³": 5.08}, "charge": "+2", "metals_about_the_vacant_site_in_the_perfect_film": "Ga2Zn", "atoms_within_4_Å_of_the_defect_or_described_below,_by_their_numbers_in_this_cell,_xyz_in_Å": "the vacant site: 0.00 0.00 0.00; O 105: 0.36 1.35 -1.06; Zn 56: 0.11 -0.47 -1.81; O 166: -1.65 -1.25 -1.25; Ga 13: -2.47 -0.36 0.16; O 146: -1.73 -0.77 1.85; Ga 9: 2.06 1.79 -0.45; Ga 43: -0.96 2.60 -0.53; O 118: -2.41 1.51 -0.03; O 124: 1.60 -1.82 -1.78; Ga 34: -0.35 -1.82 2.63; O 138: 3.20 0.33 -0.32; O 155: 1.08 -2.62 1.79; O 151: 1.82 2.70 1.08; Ga 12: 3.27 -1.07 -1.55; O 90: -0.52 -0.55 -3.72; Zn 58: -1.69 -3.30 -1.01; Zn 48: 0.25 3.23 2.25; O 139: 0.19 -0.60 3.90", "O": "atom 166", "is": "the most changed O within 4 Å", "neighbours_(and_how_many_O_each_metal_has)": "Ga at 1.86 Å (4 O), Zn at 2.01 Å (4 O), Zn at 2.06 Å (4 O), Zn at 2.15 Å (4 O)", "from_the_defect_Å": 2.42, "in_the_perfect_film": "Ga at 1.90 Å (5 O), Zn at 1.99 Å (4 O), Zn at 2.01 Å (4 O), Zn at 2.03 Å (4 O)", "moved_from_there_Å": 0.24, "initial-state_shift_in_r²SCAN_eV": 0.69, "of_which_the_change_from_the_perfect_film_eV": 0.55, "absorption_in_the_perfect_film": {"cross-section_in_Mb_at_every_0.5_eV_from_528_eV": {"r²SCAN, whole hole": "0.00 0.00 0.00 0.00 0.00 0.00 0.00 0.01 0.06 0.24 0.55 0.85 1.13 1.24 1.19 1.04 0.82 0.69 0.63 0.64 0.67 0.63 0.61 0.62 0.59 0.51 0.50 0.55 0.59 0.56 0.50 0.44 0.42 0.43 0.44 0.40 0.38 0.41 0.40 0.39 0.41", "r²SCAN, half a hole": "0.00 0.00 0.00 0.00 0.00 0.00 0.01 0.04 0.12 0.26 0.42 0.64 0.90 1.11 1.28 1.25 1.11 0.89 0.76 0.76 0.74 0.75 0.77 0.77 0.71 0.65 0.66 0.71 0.73 0.67 0.59 0.54 0.55 0.57 0.54 0.48 0.48 0.47 0.45 0.46 0.49", "LAK, whole hole": "0.00 0.00 0.00 0.00 0.00 0.00 0.00 0.02 0.10 0.33 0.66 0.93 1.13 1.15 1.10 0.95 0.75 0.63 0.58 0.62 0.63 0.59 0.58 0.59 0.55 0.48 0.48 0.53 0.57 0.55 0.50 0.45 0.42 0.42 0.42 0.40 0.39 0.41 0.39 0.38 0.40"}, "peaks_in_eV_(and_Mb)": {"r²SCAN, whole hole": "534.5 (1.24), 537.9 (0.67), 542.1 (0.59)", "r²SCAN, half a hole": "535.1 (1.29), 541.9 (0.73)", "LAK, whole hole": "534.2 (1.16), 537.8 (0.64), 542.1 (0.57)"}, "edge_eV": {"r²SCAN, whole hole": 532.53, "r²SCAN, half a hole": 532.47, "LAK, whole hole": 532.36}, "mean_energy_eV": {"r²SCAN, whole hole": 538.93, "r²SCAN, half a hole": 539.28, "LAK, whole hole": 538.88}}, "absorption_with_the_defect": {"cross-section_in_Mb_at_every_0.5_eV_from_528_eV": {"r²SCAN, whole hole": "0.00 0.00 0.00 0.00 0.00 0.00 0.00 0.02 0.06 0.20 0.58 1.02 1.17 1.13 0.98 0.94 1.02 1.15 1.12 0.89 0.68 0.56 0.53 0.49 0.47 0.51 0.52 0.49 0.49 0.47 0.38 0.34 0.32 0.31 0.32 0.32 0.32 0.32 0.32 0.30 0.29", "r²SCAN, half a hole": "0.00 0.00 0.00 0.00 0.00 0.00 0.00 0.03 0.09 0.25 0.49 0.75 0.97 1.04 1.00 0.98 1.05 1.24 1.36 1.26 1.02 0.83 0.73 0.67 0.67 0.68 0.67 0.68 0.67 0.56 0.49 0.44 0.41 0.41 0.39 0.38 0.38 0.39 0.36 0.34 0.33", "LAK, whole hole": "0.00 0.00 0.00 0.00 0.00 0.00 0.01 0.03 0.09 0.30 0.77 1.10 1.13 1.01 0.88 0.89 0.98 1.10 1.03 0.82 0.65 0.54 0.49 0.45 0.46 0.51 0.52 0.47 0.47 0.45 0.37 0.34 0.32 0.32 0.32 0.31 0.31 0.31 0.31 0.29 0.28"}, "peaks_in_eV_(and_Mb)": {"r²SCAN, whole hole": "534.1 (1.18), 536.7 (1.17), 540.8 (0.53)", "r²SCAN, half a hole": "534.4 (1.04), 537.0 (1.36)", "LAK, whole hole": "533.8 (1.14), 536.6 (1.11), 540.8 (0.53)"}, "edge_eV": {"r²SCAN, whole hole": 532.59, "r²SCAN, half a hole": 532.51, "LAK, whole hole": 532.43}, "mean_energy_eV": {"r²SCAN, whole hole": 538.41, "r²SCAN, half a hole": 538.83, "LAK, whole hole": 538.33}}, "change_from_the_perfect_film_eV": {"edge": {"r²SCAN, whole hole": 0.07, "r²SCAN, half a hole": 0.03, "LAK, whole hole": 0.07}, "mean energy": {"r²SCAN, whole hole": -0.52, "r²SCAN, half a hole": -0.46, "LAK, whole hole": -0.55}}, "run_times": ["r²SCAN ground state, with core levels and field gradients, in VASP, 2 runs (167 to 168 atoms): 411 to 750 s each on 16 vCPUs (AMD EPYC, Intel Xeon).", "r²SCAN single point with a core hole, and its absorption at that density, in VASP, 2 runs (167 to 168 atoms): 1,761 to 1,843 s each on 16 vCPUs (Intel Xeon).", "r²SCAN single point with half a core hole, and its absorption at that density, in VASP, 2 runs (167 to 168 atoms): 1,867 to 2,164 s each on 16 vCPUs (AMD EPYC).", "LAK single point with a core hole, and its absorption at that density, in VASP, 2 runs (167 to 168 atoms): 1,838 to 2,071 s each on 16 vCPUs (AMD EPYC, Intel Xeon).", "LAK ground state, with core levels and field gradients, in VASP, 2 runs (167 to 168 atoms): 666 to 705 s each on 16 vCPUs (Intel Xeon)."]}